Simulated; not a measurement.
{"subject": "Diffusion of one W adatom on monolayer 1T-HfSe₂", "series": ["Adatoms on monolayer 1T-HfSe₂, in which the adatom changes", "W adatoms on free-standing monolayers, in which the monolayer changes"], "substrate": "The cell has Hf₁₆Se₃₂ and one adatom, in 15.02 × 15.02 Å at 60°, and is 18.6 Å high. The sheet is free-standing, with no atom held, and its unstrained r²SCAN+rVV10 lattice constant is 3.755 Å. The clean slab was relaxed in each semilocal method, also from one random shake, which found nothing lower by over 0.02 eV.", "method": {"r²SCAN+rVV10": "Plane-wave PAW in the DFT code, with a cutoff of 450 eV (the middle of a smooth one), 2 × 2 k-points centred on Γ, Gaussian smearing of 0.01 eV extrapolated to zero, and a dipole correction. Spin is collinear, with a free moment. Each site and saddle is converged to 0.03 eV/Å on DFT's own forces, and each saddle's DFT curvature along its path is negative or nearly zero, unless a doubt says otherwise. Forces had an SCF tolerance of 1e-6 eV an atom, which is looser than the default. Each energy had the default, and the program's search for lower electronic states.", "rev-vdW-DF2": "Converged in the same way at its own lattice constant (-0.1%), with a cutoff of 420 eV. Its points began at r²SCAN+rVV10's, and it had no search of its own for other sites or paths.", "PBEsol": "Converged in the same way at its own lattice constant (-1.2%), with a cutoff of 420 eV. Its points began at r²SCAN+rVV10's, and it had no search of its own for other sites or paths.", "HSE06+D3(BJ)": "Single points on r²SCAN+rVV10's structures, at 420 eV, with the search for lower electronic states. D3 has its published weights, under which its coefficients can jump along a path, so the barriers are HSE06's without it. Only each route's highest saddle was repeated.", "search": "The learned potential PET-MAD-S v1.6.0 and then PET-OMAD-S v1.0.0, corrected to this case's 31 r²SCAN+rVV10 points, proposed the structures. From 8 unlike places it found 2 sites and traced 2 paths between sites. Exchange with the surface's atoms isn't covered. Every energy here is DFT's, but which sites a saddle joins, and the stability of each point in other directions, rest on that corrected potential.", "left_out": "The energies have no zero-point or thermal part, and no spin–orbit coupling. The cell is neutral, and the surface has no defects but those named."}, "known_errors": ["Against 87 measured barriers on flat faces, mostly of metals, r²SCAN+rVV10's median error is 26% (0.08 eV), more often too high than too low, which misses our mark of 20%. Between cases that share an adatom or a substrate and differ by over 0.1 eV, it has the right order in 169 of 186 pairs, with a mean error of 47% of the mean difference. The measurements have errors too, and those of different laboratories sometimes differ severalfold. Only 9 of them aren't on metals (Ge(001), Si(001), TiO2(110), graphene), and there the median error is 31% (0.09 eV), or 26% in PBEsol.", "Against 26 measured adsorption energies of metal atoms, nearly all on metals, r²SCAN+rVV10's median error is 26% (0.53 eV; always guessing the measured median gives 15%), and it binds too strongly in 21. That misses our mark of 10%.", "A harder search from other starts, begun on another potential, was made for 10 random cases of this sort. It changed 1 of 8 barriers by over 0.03 eV (+0.03 eV), and 1 more had a value in only one of the searches. Rearranged structures are only met by chance, and it met one over 0.1 eV below the usual search's lowest in none of those cases. In one its lowest site was 0.4 eV (15%) higher.", "In 5 random cases on sheets, a wider cell changed barriers by a mean of 0.01 eV (2% of their mean size) and at most 0.02 eV, and adsorption energies by a mean of 0.03 eV (1% of their mean size) and at most 0.08 eV. In 1 case the larger cell gave no barrier."], "meanings": "An adsorption energy is from the clean slab and the free atom, and is negative where the atom binds. A barrier for hopping is the highest saddle on the lowest route that was found from the adatom's lowest site to a copy of it, less that site's energy. A structure counts as rearranged, and not as a site, if an atom of the slab has left its place, or if the adatom lies over 2 Å below where it would touch the slab from above (by covalent radii).", "energies_eV": {"barrier for hopping, in the easiest direction": {"r²SCAN+rVV10": 1.044, "rev-vdW-DF2": 0.954, "PBEsol": 1.053, "HSE06": 1.193}, "adsorption energy": {"r²SCAN+rVV10": -4.053, "rev-vdW-DF2": -4.83, "PBEsol": -5.36, "HSE06+D3(BJ)": -4.235}}, "agreement_between_methods": ["The barrier for hopping spans 0.239 eV among these 4 methods, or 23% of their mean size.", "The adsorption energy spans 1.307 eV among these 4 methods, or 28% of their mean size.", "They agree on the sign of each energy that more than one of them gives."], "rates_per_second": {"about": "At 25, 100, 250 and 400 °C, for crossing one copy of that saddle from the site that its barrier counts from, by transition-state theory with no tunnelling or recrossing. The prefactors haven't been checked against measurements, and an error of 0.1 eV in a barrier changes a rate 49-fold at 25 °C and 5.6-fold at 400 °C.", "hopping, in the easiest direction": {"prefactor": "6.2e12, 7.8e12, 1.1e13, 1.4e13 (assumed to be kT/h, so these rates may be tenfold off or more)", "r²SCAN+rVV10": "1.4e-5, 6.2e-2, 9.6e2, 2.1e5", "rev-vdW-DF2": "4.6e-4, 1.0e0, 7.0e3, 1.0e6", "PBEsol": "9.9e-6, 4.7e-2, 7.8e2, 1.8e5", "HSE06": "4.2e-8, 6.0e-4, 3.5e1, 1.6e4", "fastest_over_slowest": "1.1e4, 1.7e3, 2.0e2, 62"}}, "routes_in_r²SCAN+rVV10": {"barrier for hopping, in the easiest direction": "Routes of this height span the whole plane. On the corrected potential one of them has 2 moves, of 2.2 and 2.2 Å, and advances by (-1.9, -3.2) Å."}, "sites_and_saddles_in_r²SCAN+rVV10": {"lowest site": {"place": "the site above a chalcogen of the lower plane", "nearest_neighbours_A": "3 Se at 2.43, 3 Hf at 2.87", "height_over_the_clean_slab's_outermost_atom_A": 0.57, "most_displaced_atom_of_the_slab": "Se, by 0.29 Å", "adatom's_Bader_charge_e": 0.41, "adatom's_Hirshfeld_moment_muB": 0.0, "highest_filled_and_lowest_empty_level_at_the_sampled_k_points_from_the_vacuum_eV": {"r²SCAN+rVV10": [-5.49, -4.56], "HSE06+D3(BJ)": [-5.69, -4.37]}, "atoms_around_the_adatom_A": "W 0.00 0.00 0.00; Se 2.07 -1.20 -0.39; Se 0.00 2.40 -0.40; Se -2.08 -1.20 -0.40; Hf 1.77 1.02 -2.02; Hf 0.00 -2.04 -2.02; Hf -1.77 1.02 -2.02; Se 0.00 0.00 -3.76"}, "saddle of the hop": {"energy_over_the_lowest_site_eV": 1.044, "place": "the site above Hf", "nearest_neighbours_A": "1 Se at 2.41, 2 Se at 2.44, 1 Hf at 2.47", "height_over_the_clean_slab's_outermost_atom_A": 0.58, "most_displaced_atom_of_the_slab": "Se, by 0.49 Å", "adatom's_Bader_charge_e": 0.6, "adatom's_Hirshfeld_moment_muB": 0.0, "highest_filled_and_lowest_empty_level_at_the_sampled_k_points_from_the_vacuum_eV": {"r²SCAN+rVV10": [-5.03, -4.67], "HSE06+D3(BJ)": [-5.14, -4.5]}, "adatom's_rough_share_of_the_motion_along_the_path": 0.23, "atoms_around_the_adatom_A": "W 0.00 0.00 0.00; Se 2.08 1.20 -0.26; Se -0.13 -2.38 -0.53; Se -2.12 1.07 -0.53; Hf -0.20 -0.12 -2.46; Hf 1.75 3.20 -2.08; Hf 3.65 -0.09 -2.08"}, "other site 1": {"energy_over_the_lowest_site_eV": 1.022, "place": "the site above Hf", "nearest_neighbours_A": "3 Se at 2.43, 1 Hf at 2.47", "height_over_the_clean_slab's_outermost_atom_A": 0.7, "most_displaced_atom_of_the_slab": "Se, by 0.22 Å", "adatom's_Bader_charge_e": 0.62, "adatom's_Hirshfeld_moment_muB": 0.0, "highest_filled_and_lowest_empty_level_at_the_sampled_k_points_from_the_vacuum_eV": {"r²SCAN+rVV10": [-4.97, -4.62]}, "atoms_around_the_adatom_A": "W 0.00 0.00 0.00; Se -2.04 1.18 -0.58; Se 2.04 1.18 -0.58; Se 0.00 -2.35 -0.58; Hf 0.00 0.00 -2.47; Se -3.75 -2.16 -0.69; Se 0.00 4.33 -0.69; Se 3.75 -2.16 -0.69; Hf -1.92 -3.26 -2.28; Hf -3.78 -0.03 -2.28; Hf -1.87 3.29 -2.28; Hf 1.87 3.29 -2.28; Hf 1.92 -3.26 -2.28; Hf 3.78 -0.03 -2.28"}}, "clean_surface": {"band_edges_on_a_Γ_centred_3x3_mesh_from_the_vacuum_eV": {"r²SCAN+rVV10": [-5.9, -4.94], "HSE06+D3(BJ)": [-6.1, -4.78]}, "the_same_at_the_k_points_of_the_adatom's_runs,_which_can_miss_the_edges": {"r²SCAN+rVV10": [-5.9, -4.95], "HSE06+D3(BJ)": [-6.1, -4.78]}}, "free_atom": {"moment_muB": {"r²SCAN+rVV10": 6.0, "rev-vdW-DF2": 6.0, "PBEsol": 6.0, "HSE06+D3(BJ)": 6.0}, "note": "Each is that method's lowest state, while the real atom has 4 unpaired electrons (by ASE's table)."}, "run_times": ["r²SCAN+rVV10 scan of a sheet's lattice constant in the DFT code (3 atoms): 20 s on 8 vCPUs (AMD EPYC).", "r²SCAN+rVV10 relaxation of a clean slab (48 atoms): 264 s on 16 vCPUs (AMD EPYC).", "search for sites and paths on the learned potential PET-MAD-S v1.6.0 (49 atoms): 147 s on 8 vCPUs (Intel Xeon).", "r²SCAN+rVV10 single points that steer the search in the DFT code, 4 runs (49 atoms): 16 to 29 s each on one H100.", "search for sites and paths on the learned potential PET-OMAD-S v1.0.0, corrected to the DFT points so far, 3 runs (49 atoms): 149 to 235 s each on 8 vCPUs (AMD EPYC).", "r²SCAN+rVV10 points that settle a minimum, and its search for lower states, in the DFT code, 2 runs (49 atoms): 43 to 91 s each on one H100.", "r²SCAN+rVV10 points that settle a saddle, and its search for lower states, in the DFT code (49 atoms): 79 s on one H100.", "r²SCAN+rVV10 single point of a clean slab, with the search for lower states, in the DFT code (48 atoms): 236 s on 16 vCPUs (AMD EPYC).", "r²SCAN+rVV10 states of a free atom in the DFT code (1 atoms): 31 s on 8 vCPUs (AMD EPYC).", "r²SCAN+rVV10 single point of a clean slab, for its band edges, in the DFT code (48 atoms): 9 s on one H200.", "rev-vdW-DF2 scan of a sheet's lattice constant in the DFT code (3 atoms): 25 s on 8 vCPUs (AMD EPYC).", "rev-vdW-DF2 relaxation of a clean slab, 2 runs (48 atoms): 17 to 152 s each on 16 vCPUs (AMD EPYC).", "rev-vdW-DF2 single point of a clean slab, with the search for lower states, in the DFT code (48 atoms): 123 s on 16 vCPUs (AMD EPYC).", "rev-vdW-DF2 states of a free atom in the DFT code (1 atoms): 30 s on 8 vCPUs (AMD EPYC).", "rev-vdW-DF2 points that settle a minimum, and its search for lower states, in the DFT code (49 atoms): 30 s on one H100.", "rev-vdW-DF2 points that settle a saddle, and its search for lower states, in the DFT code (49 atoms): 34 s on one H100.", "PBEsol scan of a sheet's lattice constant in the DFT code (3 atoms): 18 s on 8 vCPUs (AMD EPYC).", "PBEsol relaxation of a clean slab, 2 runs (48 atoms): 10 to 121 s each on 16 vCPUs (AMD EPYC).", "PBEsol single point of a clean slab, with the search for lower states, in the DFT code (48 atoms): 105 s on 16 vCPUs (AMD EPYC).", "PBEsol states of a free atom in the DFT code (1 atoms): 13 s on 8 vCPUs (AMD EPYC).", "PBEsol points that settle a minimum, and its search for lower states, in the DFT code (49 atoms): 27 s on one H100.", "PBEsol points that settle a saddle, and its search for lower states, in the DFT code (49 atoms): 58 s on one H100.", "HSE06+D3(BJ) single point of a clean slab, with the search for lower states, in the DFT code (48 atoms): 45 s on one H200.", "HSE06+D3(BJ) states of a free atom in the DFT code (1 atoms): 27 s on 8 vCPUs (AMD EPYC).", "HSE06+D3(BJ) single point of a clean slab, for its band edges, in the DFT code (48 atoms): 15 s on one H200.", "HSE06+D3(BJ) single points, with the search for lower states, in the DFT code (49 atoms): 79 s on one H100."]}